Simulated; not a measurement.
{"material": "amorphous SiO₂/largely crystalline HfO₂ with an oxide layer of Zr", "family": "dipole layers between amorphous silica and largely crystalline hafnia", "design": {"dopant": "Zr", "codopant": null, "share": 50}, "added_cations_1e14_per_cm2": {"Zr": 7.26}, "method": "Learned potentials made this structure. NEP89 quenched the two films, and PET-MAD relaxed them, and then, with every mass set to 25 u, melted the middle of the stack at 5000 K, held it at 3200 K for 4.5 ps, cooled it to 1400 K in 9 ps and then to 100 K, and relaxed it. r²SCAN at 500 eV (PAW, Γ point, dipole correction) then relaxed it for up to 12 steps, towards 0.12 eV/Å. Atoms tagged 0 stayed where the potentials put them, and those tagged 2 moved as one body. The undoped stacks' and crystalline oxides' values were calculated beforehand in the DFT code, with the same PAW files. A threshold shift is the vacuum step of a blank, which is the same stack with a layer of HfO₂, less this stack's.", "check_against_measurements": "This method missed its check: for six elements, differences between mean shifts were 0.32 V off, where 0.25 was allowed and predicting no change gives 0.44. That supports a large change's direction, and not its size. The other quantities are unchecked. No measured shift was compared for Zr.", "limits": "There is no silicon channel, gate metal or fixed charge, and the layer was put at the interface by hand. The potentials have no explicit long-range electrostatics. PET-MAD's energies favour large dipoles more than r²SCAN's do, so it probably exaggerates differences between layers. The slab's free faces can set its gap. The melt's height is fixed by an assumed volume for each oxide, which the added thickness mostly repeats.", "note": "This is one small glass. Its step scatters from glass to glass by 0.6 to 1.2 V, depending on the layer, so only the mean of many is a prediction. A state's shares are as the DFT code divides it among the atoms, and another division would give other shares.", "zero_of_the_shifts": "The blank only adds HfO₂ to HfO₂, which should shift nothing, yet its vacuum step lies 0.26 ± 0.05 V from that of the stack with no layer, for an unknown cause. So the zero of these shifts is unsure by about that much, and those from the blank were mostly more negative than the measured ones. This layer's mean shift is negative from the blank and positive from the stack with no layer, so the calculation doesn't show which way it moves a threshold.", "threshold_shift_of_all_cells_V": {"mean": -0.075, "standard_error": 0.065, "cells": 125, "mean_from_the_stack_with_no_layer": 0.199}, "r2SCAN": {"vacuum_step_hafnia_less_silica_eV": -1.675, "slab_gap_eV": 4.247, "highest_filled_state_shares": {"Si": 0.0, "O": 0.94, "Hf": 0.02, "Zr": 0.04}, "lowest_empty_state_shares": {"Si": 0.0, "O": 0.39, "Hf": 0.55, "Zr": 0.05}, "threshold_shift_V": 0.058, "largest_force_left_eV_per_angstrom": 0.074, "dopants": {"Zr": {"effective_coordination_number": 4.73, "oxygen_bond_angstrom": 2.049, "share_of_its_oxygens_on_Si": 0.39, "share_of_its_oxygens_on_Hf": 0.52}}, "Si_O_Si_bridges": 42, "oxygens_on_one_Si": 12, "O_O_bonds": 0}, "structure_from_the_learned_potentials": {"cell_angstrom": [10.5, 10.5, 29.0], "elements": "Si O Si O O O O O O Si O O O O Si Si O Si O Si O O O O Si O Si Si O O Si O O Si Si Si O O O Si O Si O O O Si Si Si Si O O O O O O O O O O O Si Si O O Si O O Si O O O O Hf O O O O O O O O O O O Hf Hf Hf O Hf O O O O O Hf Hf O O Hf O Hf O O O Hf O O O O Hf Hf O O Hf O O O O Hf Hf O O Hf Hf O O Hf O O Hf O O O Hf Hf O O O Hf O Hf O Hf O O Zr Zr Zr O O O O O Zr O O Zr O O Zr Zr O O O Zr O O O", "tags": "111010101100101011100001100001100000100110101101111001101110001000011100111121222112111212221112212122221211222122212111211211122111122112212222111111111111111111111111", "positions_angstrom": [[6.37, 9.673, 10.68], [10.4, 1.243, 10.29], [2.554, 8.705, 11.544], [9.895, 1.526, 6.075], [6.344, 2.775, 12.239], [2.95, 8.216, 5.353], [3.968, 8.498, 12.247], [3.954, 6.67, 8.777], [9.252, 0.939, 12.704], [10.005, 1.969, 11.719], [7.539, 0.433, 5.306], [5.524, 9.154, 5.278], [1.568, 7.307, 11.639], [8.316, 4.594, 7.718], [7.531, 9.099, 13.456], [4.426, 3.384, 8.6], [3.391, 2.661, 13.026], [7.267, 4.134, 8.896], [2.158, 2.444, 10.342], [0.412, 2.685, 6.618], [1.203, 8.597, 7.264], [1.874, 0.763, 8.242], [1.94, 2.366, 6.201], [7.743, 5.139, 10.074], [8.732, 4.928, 11.351], [10.326, 4.081, 6.053], [7.068, 9.426, 5.748], [8.041, 10.284, 8.347], [0.317, 2.795, 8.246], [6.792, 8.888, 12.022], [3.427, 3.164, 14.614], [9.375, 7.399, 7.298], [2.1, 6.208, 6.847], [9.219, 7.242, 5.681], [4.06, 9.236, 6.007], [2.875, 1.327, 7.052], [0.896, 2.229, 12.546], [3.12, 4.274, 8.272], [8.546, 5.795, 5.356], [5.991, 2.241, 10.76], [5.701, 0.639, 10.85], [1.636, 7.568, 6.074], [7.875, 5.347, 12.629], [5.764, 4.244, 8.247], [7.172, 2.696, 9.719], [2.211, 2.961, 11.912], [8.265, 1.59, 6.183], [4.135, 8.279, 9.032], [0.592, 6.788, 10.393], [4.655, 2.959, 10.161], [7.741, 9.998, 9.876], [0.289, 7.352, 5.148], [3.415, 0.221, 6.008], [10.007, 5.927, 11.183], [2.869, 8.83, 9.931], [9.588, 9.929, 8.012], [9.289, 3.395, 11.436], [5.482, 8.638, 9.831], [7.107, 0.01, 14.071], [7.849, 1.303, 7.762], [10.303, 8.498, 8.061], [2.657, 5.803, 8.322], [1.434, 5.916, 9.356], [7.112, 9.356, 7.38], [8.732, 4.411, 6.174], [4.313, 8.902, 7.558], [8.168, 8.371, 5.146], [1.076, 1.783, 9.294], [2.62, 4.6, 14.724], [10.469, 8.049, 9.611], [4.19, 2.051, 7.698], [7.878, 3.098, 5.682], [4.096, 9.591, 17.815], [3.991, 2.973, 19.71], [0.873, 5.713, 20.184], [2.222, 6.247, 18.135], [0.7, 4.226, 23.853], [7.758, 1.06, 16.572], [4.201, 4.226, 23.853], [0.701, 9.475, 23.853], [9.453, 1.817, 21.844], [4.235, 0.5, 20.246], [5.604, 0.578, 18.161], [7.701, 9.474, 23.852], [6.86, 7.362, 16.326], [5.758, 4.469, 16.848], [5.945, 7.117, 19.729], [4.202, 9.475, 23.853], [2.199, 7.435, 19.713], [5.952, 9.792, 22.033], [5.95, 1.819, 21.844], [9.452, 9.792, 22.032], [6.093, 6.246, 17.916], [3.124, 8.298, 16.715], [2.95, 6.371, 16.167], [2.45, 8.324, 23.424], [4.198, 7.034, 23.791], [8.522, 8.541, 16.801], [9.452, 3.075, 23.426], [9.291, 3.625, 19.268], [4.202, 5.66, 22.323], [7.703, 4.225, 23.854], [7.704, 7.033, 23.794], [4.203, 1.785, 23.8], [9.433, 5.514, 19.454], [2.451, 4.544, 22.035], [4.03, 5.813, 20.172], [4.039, 8.317, 19.371], [9.452, 4.539, 22.031], [5.952, 3.074, 23.426], [9.452, 8.324, 23.424], [7.723, 0.921, 19.832], [0.701, 7.033, 23.797], [4.203, 0.413, 22.328], [2.446, 7.07, 21.839], [4.967, 6.483, 15.607], [0.702, 1.784, 23.799], [5.86, 9.012, 16.866], [2.853, 4.502, 19.037], [0.036, 7.967, 16.924], [2.453, 1.822, 21.845], [5.03, 3.491, 15.048], [9.586, 1.727, 19.596], [2.451, 3.076, 23.428], [0.726, 0.707, 20.286], [7.008, 8.643, 19.314], [2.518, 1.426, 19.698], [5.953, 4.542, 22.035], [5.952, 7.068, 21.841], [5.76, 1.911, 19.617], [7.617, 5.894, 20.207], [1.559, 2.93, 18.698], [6.306, 3.301, 18.279], [7.703, 0.41, 22.326], [0.701, 5.662, 22.323], [0.65, 9.126, 15.443], [2.578, 0.469, 17.913], [7.702, 1.783, 23.795], [0.703, 0.412, 22.326], [9.428, 6.13, 17.578], [7.704, 5.659, 22.324], [9.455, 7.067, 21.841], [5.951, 8.325, 23.423], [2.453, 9.796, 22.036], [9.128, 8.842, 13.468], [7.431, 10.133, 17.88], [9.527, 4.866, 15.698], [6.522, 4.231, 13.518], [2.682, 2.112, 15.581], [10.039, 0.843, 17.919], [2.829, 7.099, 14.181], [5.124, 5.563, 12.888], [10.226, 5.069, 13.892], [0.997, 1.707, 16.699], [3.794, 4.602, 17.271], [1.626, 9.789, 12.283], [4.8, 7.276, 13.608], [7.381, 5.382, 15.781], [0.748, 8.361, 18.768], [8.363, 1.413, 14.765], [0.234, 10.01, 13.732], [10.487, 3.396, 16.462], [6.755, 7.912, 14.322], [2.034, 4.562, 11.934], [1.473, 5.751, 13.399], [0.792, 6.398, 15.828], [8.106, 3.343, 14.625], [10.374, 1.056, 15.069]]}, "structure_after_r2SCAN": {"cell_angstrom": [10.5, 10.5, 29.0], "elements": "Si O Si O O O O O O Si O O O O Si Si O Si O Si O O O O Si O Si Si O O Si O O Si Si Si O O O Si O Si O O O Si Si Si Si O O O O O O O O O O O Si Si O O Si O O Si O O O O Hf O O O O O O O O O O O Hf Hf Hf O Hf O O O O O Hf Hf O O Hf O Hf O O O Hf O O O O Hf Hf O O Hf O O O O Hf Hf O O Hf Hf O O Hf O O Hf O O O Hf Hf O O O Hf O Hf O Hf O O Zr Zr Zr O O O O O Zr O O Zr O O Zr Zr O O O Zr O O O", "tags": "111010101100101011100001100001100000100110101101111001101110001000011100111121222112111212221112212122221211222122212111211211122111122112212222111111111111111111111111", "positions_angstrom": [[6.348, 9.692, 10.663], [10.353, 1.244, 10.257], [2.479, 8.728, 11.502], [9.895, 1.526, 6.075], [6.312, 2.812, 12.253], [2.95, 8.216, 5.353], [3.88, 8.562, 12.241], [3.954, 6.67, 8.777], [9.151, 0.943, 12.631], [9.941, 1.972, 11.674], [7.539, 0.433, 5.306], [5.524, 9.154, 5.278], [1.549, 7.303, 11.584], [8.316, 4.594, 7.718], [7.421, 9.06, 13.43], [4.426, 3.384, 8.6], [3.318, 2.637, 12.99], [7.264, 4.144, 8.895], [2.146, 2.39, 10.328], [0.412, 2.685, 6.618], [1.203, 8.597, 7.264], [1.874, 0.763, 8.242], [1.94, 2.366, 6.201], [7.731, 5.169, 10.061], [8.695, 4.939, 11.351], [10.326, 4.081, 6.053], [7.068, 9.426, 5.748], [8.041, 10.284, 8.347], [0.317, 2.795, 8.246], [6.745, 8.856, 11.975], [3.294, 3.163, 14.563], [9.375, 7.399, 7.298], [2.1, 6.208, 6.847], [9.219, 7.242, 5.681], [4.06, 9.236, 6.007], [2.875, 1.327, 7.052], [0.824, 2.227, 12.513], [3.12, 4.274, 8.272], [8.546, 5.795, 5.356], [5.979, 2.265, 10.773], [5.701, 0.661, 10.867], [1.636, 7.568, 6.074], [7.817, 5.377, 12.61], [5.764, 4.244, 8.247], [7.163, 2.713, 9.731], [2.151, 2.938, 11.876], [8.265, 1.59, 6.183], [4.112, 8.284, 9.025], [0.564, 6.776, 10.36], [4.642, 2.972, 10.164], [7.729, 10.004, 9.873], [0.289, 7.352, 5.148], [3.415, 0.221, 6.008], [9.999, 5.924, 11.202], [2.824, 8.837, 9.894], [9.588, 9.929, 8.012], [9.246, 3.409, 11.405], [5.443, 8.671, 9.822], [6.978, -0.022, 14.01], [7.849, 1.303, 7.762], [10.303, 8.498, 8.061], [2.657, 5.803, 8.322], [1.405, 5.908, 9.326], [7.112, 9.356, 7.38], [8.732, 4.411, 6.174], [4.313, 8.902, 7.558], [8.168, 8.371, 5.146], [1.053, 1.764, 9.281], [2.493, 4.604, 14.637], [10.433, 8.047, 9.612], [4.19, 2.051, 7.698], [7.878, 3.098, 5.682], [3.852, 9.583, 17.732], [3.71, 2.938, 19.62], [0.572, 5.702, 20.081], [1.95, 6.209, 18.027], [0.387, 4.198, 23.744], [7.532, 1.097, 16.475], [3.888, 4.199, 23.744], [0.388, 9.448, 23.745], [9.14, 1.789, 21.735], [3.936, 0.454, 20.127], [5.328, 0.596, 18.028], [7.388, 9.447, 23.744], [6.675, 7.354, 16.297], [5.547, 4.468, 16.784], [5.669, 7.125, 19.635], [3.889, 9.447, 23.744], [1.944, 7.389, 19.61], [5.639, 9.764, 21.925], [5.636, 1.791, 21.735], [9.139, 9.764, 21.924], [5.881, 6.226, 17.847], [2.887, 8.284, 16.646], [2.73, 6.367, 16.084], [2.137, 8.297, 23.315], [3.885, 7.007, 23.682], [8.311, 8.582, 16.718], [9.139, 3.048, 23.317], [9.043, 3.643, 19.163], [3.889, 5.632, 22.214], [7.39, 4.198, 23.745], [7.391, 7.006, 23.685], [3.89, 1.757, 23.692], [9.141, 5.532, 19.346], [2.138, 4.516, 21.926], [3.714, 5.788, 20.07], [3.781, 8.285, 19.273], [9.139, 4.512, 21.922], [5.639, 3.047, 23.318], [9.139, 8.296, 23.316], [7.442, 0.919, 19.69], [0.388, 7.006, 23.689], [3.89, 0.385, 22.219], [2.132, 7.043, 21.731], [4.759, 6.503, 15.567], [0.389, 1.757, 23.69], [5.624, 9.0, 16.769], [2.594, 4.466, 18.913], [-0.18, 7.998, 16.833], [2.14, 1.795, 21.737], [4.888, 3.492, 14.992], [9.309, 1.733, 19.474], [2.138, 3.049, 23.319], [0.423, 0.694, 20.184], [6.735, 8.632, 19.196], [2.225, 1.399, 19.598], [5.64, 4.515, 21.927], [5.639, 7.04, 21.733], [5.474, 1.887, 19.513], [7.322, 5.878, 20.115], [1.296, 2.903, 18.595], [6.058, 3.3, 18.228], [7.39, 0.382, 22.217], [0.388, 5.634, 22.215], [0.487, 9.197, 15.416], [2.314, 0.453, 17.812], [7.388, 1.756, 23.687], [0.39, 0.384, 22.218], [9.151, 6.149, 17.469], [7.391, 5.631, 22.215], [9.142, 7.04, 21.733], [5.638, 8.297, 23.315], [2.14, 9.768, 21.928], [9.021, 8.815, 13.449], [7.168, 10.161, 17.751], [9.359, 4.86, 15.597], [6.423, 4.316, 13.506], [2.521, 2.125, 15.523], [9.8, 0.877, 17.808], [2.648, 7.1, 14.105], [5.013, 5.606, 12.837], [10.142, 4.99, 13.818], [0.806, 1.701, 16.613], [3.585, 4.593, 17.188], [1.508, 9.79, 12.219], [4.642, 7.295, 13.59], [7.139, 5.373, 15.658], [0.516, 8.36, 18.68], [8.192, 1.425, 14.672], [0.1, 10.025, 13.662], [10.343, 3.432, 16.384], [6.624, 7.888, 14.289], [1.984, 4.539, 11.854], [1.344, 5.729, 13.281], [0.572, 6.438, 15.734], [7.997, 3.364, 14.579], [10.186, 1.079, 14.988]]}, "run_times": ["melt and quench of 2 cells with the learned potential PET-MAD, 64 runs (168 atoms): 2,068 to 5,684 s each on 4 vCPUs (AMD EPYC, Intel Xeon).", "r²SCAN relaxation, 127 runs (168 atoms): 86 to 1,013 s each on 16 vCPUs (AMD EPYC, Intel Xeon).", "HSE06 single point, 4 runs (168 atoms): 453 to 601 s each on 16 vCPUs (AMD EPYC)."]}